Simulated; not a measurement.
{"material": "amorphous Ta₆₇Zr₃₃ oxide", "family": "optical oxide films and glasses", "design": {"base": "Ta", "second": "Zr", "second_percent": 33, "third": null, "third_percent": 0, "fourth": null, "fourth_percent": 0}, "nominal_atomic_percent": {"O": 70.01, "Ta": 20.09, "Zr": 9.9}, "method": "The learned potential PET-MAD-S 1.6 cooled 6 melts of about 100 atoms (starting temperature 4200 to 4500 K) at 93 to 99 K/ps, with its pressure corrected to DFT's, to 45% of their starting temperature, and then to 300 K in a few ps. r²SCAN+rVV10 then relaxed each glass's atoms and volume at 0 K. Springs kept the hot anions from pairing. So fast a quench leaves more disorder than a real glass has, and the composition may really crystallise or unmix. VASP then calculated the cells in r²SCAN+rVV10 at one k-point, without spin. A cell counts as relaxed if no force is over 0.15 eV/Å. A learned potential proposes how the ions follow a strain or a field, and directions in which it slides are pinned. That can leave one cell's modulus a fifth too high. The moduli are Voigt's averages, an upper bound. Neighbours are counted within 1.32 times the cation's usual distance to its three nearest anions, and their means are over the cations. The mean bond length averages each kind of bond's median. The formation energy is from the elements' crystals and molecules, whose runs had their own cutoff and k-meshes, with no correction. The electrons' responses are plain r²SCAN's. The spectrum is of independent electrons on a finer mesh, with the empty bands raised by HSE06's shift. Tauc's line is fitted where α is 30,000 to 200,000 per cm, and no gap is given where it ends well below the cells' lowest transitions. The index is at 633 nm, from ε∞ in a finite field, with that spectrum's dispersion.", "check_against_measurements": {"summary": "Against measurements on dense films and bulk glasses of oxides and oxynitrides, this method's mean error, and its root-mean-square error in a change, were: density 1% low and 5% (45 cases); Young's modulus 18% low and 21% (29 cases); index 1% high and 3% (34 cases); dielectric constant κ 3% low and 37% (76 cases); Tauc gap 13% low and 23% (31 cases, and 1 with no value). Over amorphous materials of all sorts, they were 1% high and 2% for 50 bond lengths, and 1% high and 13% for 53 coordination numbers. No formation energy or thermal conductivity was compared.", "properties": {"density": {"bar": "met", "least_change_taken_as_resolved": "12%"}, "Young's modulus": {"bar": "missed, with an error in a change of 21% (23% among films), against a bar of 11% and 64% for predicting no change", "least_change_taken_as_resolved": "26%"}, "refractive index": {"bar": "missed, with an error in a change of 4.1% among films, against a bar of 3.5% and 19% for predicting no change", "least_change_taken_as_resolved": "7%"}, "dielectric constant κ": {"bar": "missed, with an error in a change of 37% (45% among films), against a bar of 15% and 90% for predicting no change", "least_change_taken_as_resolved": "57%"}, "Tauc gap": {"bar": "missed, with an error in a change of 23%, against a bar of 9% and 39% for predicting no change", "least_change_taken_as_resolved": "26%"}, "mean bond length": {"bar": "missed, with an error in a change of 2.7% among films, against a bar of 2% and 22% for predicting no change", "least_change_taken_as_resolved": "4%"}, "mean coordination number": {"bar": "missed, with an error in a change of 13% (15% among films), against a bar of 10% and 69% for predicting no change", "least_change_taken_as_resolved": "17%"}}}, "known_limit": "In the comparison with measurements, five of nine films with much La or Zr had a calculated κ of 1.6 to 1.8 times the measured one, though two of LaLuO₃ had a third too little. So a rise in κ that comes from adding either may not be real.", "density_g_per_cm3": {"mean": 7.109, "standard_error": 0.077, "cells": 6}, "youngs_modulus_gpa": {"mean": 104.063, "standard_error": 6.502, "cells": 6}, "refractive_index": {"mean": 2.148, "standard_error": 0.005, "cells": 4}, "static_dielectric_constant": {"mean": 20.684, "standard_error": 1.034, "cells": 4}, "tauc_gap_ev": {"mean": 4.813, "standard_error": 0.022, "cells": 4}, "mean_coordination": {"mean": 5.905, "standard_error": 0.062, "cells": 6}, "mean_bond_length_angstrom": {"mean": 2.019, "standard_error": 0.006, "cells": 6}, "formation_energy_ev_per_atom": {"mean": -3.211, "standard_error": 0.006, "cells": 6}, "reuss_lower_bound_on_youngs_modulus_gpa": 91.258, "neighbours": {"O": {"Ta": {"number": 1.644, "median_distance_angstrom": 1.963}, "Zr": {"number": 0.885, "median_distance_angstrom": 2.125}}, "Ta": {"O": {"number": 5.725, "median_distance_angstrom": 1.963}}, "Zr": {"O": {"number": 6.271, "median_distance_angstrom": 2.125}}}, "spectrum": {"note": "Near and below the gap it includes the defect states that so fast a quench leaves.", "photon_energy_ev": [3.8, 4.3, 4.8, 5.3, 5.8, 6.3, 6.8, 7.3, 7.8], "epsilon_2": [0.0, 0.0, 0.02, 0.759, 2.797, 4.774, 5.81, 5.855, 5.5]}, "notes_on_the_results": {"remarks": ["HSE06's highest filled and lowest empty levels at Γ, which may be a defect's, lie 4.80, 4.88, 4.77, 4.91 eV apart in the cells. It puts the six levels on each side of the gap 1.07 eV further apart, on average, than r²SCAN does.", "Tauc's line is fitted to the cells' mean r²SCAN spectrum of independent electrons, raised by that much, where α is 30,000 to 200,000 cm⁻¹. α first reaches 10,000 cm⁻¹ at 5.00 eV and 100,000 cm⁻¹ at 5.40 eV.", "The cells' own indices are 2.155, 2.149, 2.134, 2.154, and those cells' mean density is 7.131 g/cm³."]}, "run_times": ["melt and quench on the learned potential PET-MAD-S 1.6 (with VASP's single points, to correct its pressure), 6 runs (97 to 100 atoms): 3,324 to 7,457 s each on 4 vCPUs (AMD EPYC, Intel Xeon).", "r²SCAN+rVV10 relaxation in VASP, 6 runs (97 to 100 atoms): 479 to 2,809 s each on 16 vCPUs (AMD EPYC, Intel Xeon).", "r²SCAN response to a field in VASP, 4 runs (100 atoms): 1,659 to 3,192 s each on 16 vCPUs (AMD EPYC).", "r²SCAN+rVV10 force constants in VASP, 4 runs (100 atoms): 676 to 943 s each on 16 vCPUs (AMD EPYC).", "r²SCAN+rVV10 elastic constants in VASP, 6 runs (97 to 100 atoms): 937 to 1,542 s each on 16 vCPUs (AMD EPYC, Intel Xeon).", "HSE06 levels in VASP, 4 runs (100 atoms): 219 to 404 s each on 16 vCPUs (AMD EPYC).", "r²SCAN optical spectrum in VASP, 4 runs (100 atoms): 920 to 1,114 s each on 16 vCPUs (AMD EPYC)."]}